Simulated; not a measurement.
{"formula": "Sb2O3", "space_group": "Pccn", "property": "phonon spectrum", "method": {"name": "harmonic phonons by finite displacements in r²SCAN", "program": "The DFT code for the forces and phonopy 4.13 for the interpolation, with our own scripts for the force constants and sums", "known_error": "In our tests of r²SCAN on insulators without moments, the highest optical frequency at Γ, without any longitudinal shift, was typically 1.3% from the measured one (91 crystals) and the entropy at 298 K 1.2% (62), with nine in ten within about 6 and 4%, but one soft polar mode was 30% too low."}, "notes": ["The force constants are from frozen waves at 12 distinct wavevectors, on a superlattice that is at least 10 Å across.", "The LO–TO splitting is from Born charges and ε∞ found by perturbation theory with r²SCAN.", "The sums over the modes are given whether or not the crystal survives to each temperature, and leave out anharmonicity and thermal expansion.", "An instability between the calculated wavevectors could be missed, as could a weak one to a uniform strain.", "The Debye temperature is that of a Debye spectrum with the same mean frequency, and can lie far from the usual one, which rests on the sound waves.", "The dispersion's lines are in the reciprocal axes of the conventional cell, and run from Γ up to the wave that doubles the primitive cell. A point with * is interpolated, which is least sure for the lowest branches, and can make a real mode imaginary. At ζ = 0 the longitudinal modes have their shift for that direction.", "Wavevectors q are in the reciprocal axes of the conventional cell.", "The values leave out spin–orbit coupling.", "The remaining notes are on the crystal's structure and ground state.", "The gap in r²SCAN is typically 20 to 30% too narrow, by our tests."], "caution": "Some of these results are doubtful; see the notes after them.", "structure": {"cell": {"a": 5.029, "b": 12.519, "c": 5.438}, "sites": [["Sb", "8e", 0.0465, 0.1274, 0.1786], ["O", "4c", 0.25, 0.25, 0.5247], ["O", "8e", 0.152, 0.0592, 0.8567]], "relaxed_in": "r²SCAN", "starting_structure": "a measured one from the Crystallography Open Database"}, "values": {"has_imaginary_modes": null, "highest_frequency_cm-1": 715, "optical_frequencies_at_gamma_cm-1": [9, 22, 45, 54, 70, 74, 96, 100, 103, 104, 116, 122, 130, 139, 144, 145, 147, 148, 179, 183, 184, 193, 202, 207, 213, 224, 236, 259, 269, 270, 279, 292, 294, 302, 324, 389, 429, 442, 467, 489, 493, 497, 504, 528, 531, 531, 572, 576, 588, 588, 603, 627, 666, 670, 677, 679, 715], "frequencies_at_zone_boundary_cm-1": {"q = (0, 0, 1/2)": [15, 15, 54, 54, 64, 64, 81, 81, 83, 83, 95, 95, 130, 130, 137, 137, 143, 143, 170, 170, 174, 174, 181, 181, 185, 185, 203, 203, 248, 248, 258, 258, 264, 264, 290, 290, 397, 397, 411, 411, 435, 435, 488, 488, 491, 491, 514, 514, 558, 558, 608, 608, 640, 640, 669, 669, 677, 677, 683, 683], "q = (0, 1/2, 0)": [21, 21, 30, 30, 49, 49, 51, 51, 85, 85, 99, 99, 131, 131, 137, 137, 139, 139, 145, 145, 168, 168, 181, 181, 198, 198, 216, 216, 225, 225, 264, 264, 277, 277, 292, 292, 315, 315, 450, 450, 457, 457, 498, 498, 519, 519, 530, 530, 570, 570, 585, 585, 588, 588, 649, 649, 676, 676, 715, 715], "q = (1/2, 1/2, 1/2)": [25, 25, 46, 46, 50, 50, 63, 63, 87, 87, 101, 101, 132, 132, 137, 137, 144, 144, 164, 164, 181, 181, 182, 182, 188, 188, 196, 196, 248, 248, 260, 260, 277, 277, 287, 287, 403, 403, 418, 418, 422, 422, 488, 488, 489, 489, 514, 514, 560, 560, 599, 599, 611, 611, 658, 658, 680, 680, 690, 690], "q = (1/2, 1/2, 0)": [34, 34, 41, 41, 51, 51, 52, 52, 91, 91, 100, 100, 109, 109, 134, 134, 143, 143, 159, 159, 166, 166, 170, 170, 198, 198, 213, 213, 221, 221, 264, 264, 282, 282, 306, 306, 317, 317, 410, 410, 458, 458, 500, 500, 505, 505, 524, 524, 547, 547, 555, 555, 604, 604, 669, 669, 670, 670, 708, 708], "q = (1/2, 0, 1/2)": [38, 38, 38, 38, 54, 54, 54, 54, 96, 96, 96, 96, 138, 138, 138, 138, 152, 152, 152, 152, 179, 179, 179, 179, 193, 193, 193, 193, 254, 254, 254, 254, 285, 285, 285, 285, 410, 410, 410, 410, 452, 452, 452, 452, 507, 507, 507, 507, 571, 571, 571, 571, 641, 641, 641, 641, 687, 687, 687, 687], "q = (0, 1/2, 1/2)": [41, 41, 41, 41, 65, 65, 65, 65, 97, 97, 97, 97, 134, 134, 134, 134, 153, 153, 153, 153, 178, 178, 178, 178, 193, 193, 193, 193, 254, 254, 254, 254, 278, 278, 278, 278, 410, 410, 410, 410, 451, 451, 451, 451, 506, 506, 506, 506, 580, 580, 580, 580, 659, 659, 659, 659, 680, 680, 680, 680], "q = (1/2, 0, 0)": [44, 44, 45, 45, 51, 51, 61, 61, 92, 92, 97, 97, 113, 113, 131, 131, 140, 140, 155, 155, 166, 166, 169, 169, 198, 198, 216, 216, 220, 220, 262, 262, 289, 289, 298, 298, 321, 321, 428, 428, 457, 457, 482, 482, 508, 508, 523, 523, 552, 552, 552, 552, 604, 604, 669, 669, 670, 670, 708, 708]}, "dispersion_cm-1": {"(ζ, 0, 0)": {"ζ = 0": [0, 0, 0, 9, 22, 45, 70, 74, 76, 96, 100, 103, 104, 116, 123, 130, 139, 144, 145, 147, 148, 179, 183, 184, 193, 202, 209, 213, 224, 236, 259, 269, 270, 279, 292, 298, 302, 324, 389, 442, 467, 480, 489, 493, 497, 504, 528, 531, 531, 572, 588, 588, 596, 603, 627, 670, 677, 679, 713, 715], "ζ = 1/4": [24, 28, 34, 35, 36, 53, 63, 72, 84, 89, 99, 104, 105, 115, 124, 138, 138, 145, 147, 151, 152, 175, 176, 178, 195, 200, 212, 214, 221, 230, 259, 267, 280, 284, 295, 297, 311, 324, 401, 446, 457, 472, 480, 488, 505, 513, 527, 530, 538, 540, 572, 573, 602, 604, 647, 665, 680, 695, 696, 712], "ζ = 1/2": [44, 44, 45, 45, 51, 51, 61, 61, 92, 92, 97, 97, 113, 113, 131, 131, 140, 140, 155, 155, 166, 166, 169, 169, 198, 198, 216, 216, 220, 220, 262, 262, 289, 289, 298, 298, 321, 321, 428, 428, 457, 457, 482, 482, 508, 508, 523, 523, 552, 552, 552, 552, 604, 604, 669, 669, 670, 670, 708, 708]}, "(0, ζ, 0)": {"ζ = 0": [0, 0, 0, 22, 45, 53, 54, 70, 74, 100, 103, 104, 116, 122, 130, 139, 144, 145, 147, 148, 150, 179, 183, 184, 193, 202, 207, 213, 224, 236, 259, 270, 270, 279, 292, 294, 302, 324, 429, 442, 467, 489, 493, 497, 504, 528, 530, 531, 568, 572, 576, 588, 588, 603, 627, 666, 670, 677, 714, 715], "ζ = 1/4*": [12, 15, 23, 26, 45, 46, 53, 68, 76, 94, 101, 102, 122, 127, 131, 142, 143, 143, 144, 148, 154, 179, 180, 184, 194, 201, 210, 216, 221, 233, 261, 268, 273, 279, 291, 293, 306, 322, 436, 446, 463, 474, 495, 502, 509, 526, 530, 531, 569, 571, 579, 588, 588, 596, 636, 660, 673, 677, 714, 715], "ζ = 1/2": [21, 21, 30, 30, 49, 49, 51, 51, 85, 85, 99, 99, 131, 131, 137, 137, 139, 139, 145, 145, 168, 168, 181, 181, 198, 198, 216, 216, 225, 225, 264, 264, 277, 277, 292, 292, 315, 315, 450, 450, 457, 457, 498, 498, 519, 519, 530, 530, 570, 570, 585, 585, 588, 588, 649, 649, 676, 676, 715, 715]}, "(0, 0, ζ)": {"ζ = 0": [0, 0, 0, 9, 22, 45, 54, 70, 74, 96, 100, 103, 104, 116, 122, 130, 144, 145, 145, 147, 148, 183, 184, 193, 195, 202, 207, 213, 224, 238, 259, 269, 270, 279, 292, 294, 302, 367, 389, 429, 442, 467, 489, 493, 497, 504, 528, 531, 570, 576, 588, 588, 603, 627, 664, 666, 670, 677, 679, 715], "ζ = 1/4*": [12, 17, 22, 54, 57, 59, 60, 77, 88, 94, 94, 96, 102, 126, 129, 137, 141, 146, 150, 153, 155, 178, 183, 187, 189, 199, 204, 220, 229, 246, 264, 264, 270, 274, 281, 295, 339, 389, 396, 424, 432, 464, 484, 490, 490, 507, 522, 523, 544, 571, 597, 606, 626, 632, 663, 672, 673, 677, 680, 702], "ζ = 1/2": [15, 15, 54, 54, 64, 64, 81, 81, 83, 83, 95, 95, 130, 130, 137, 137, 143, 143, 170, 170, 174, 174, 181, 181, 185, 185, 203, 203, 248, 248, 258, 258, 264, 264, 290, 290, 397, 397, 411, 411, 435, 435, 488, 488, 491, 491, 514, 514, 558, 558, 608, 608, 640, 640, 669, 669, 677, 677, 683, 683]}}, "density_of_states": {"bin_width_cm-1": 40, "percent_of_modes": [4, 9, 8, 11, 11, 5, 7, 5, 1, 1, 4, 4, 7, 3, 4, 3, 6, 5]}, "mean_frequency_cm-1": 309, "mean_frequency_by_element_cm-1": {"Sb": 157, "O": 410}, "debye_temperature_of_the_mean_frequency_K": 593, "widest_gap_cm-1": 0, "zero_point_energy_meV_per_atom": 57.5, "vibrational_free_energy_meV_per_atom": {"50 K": 57, "100 K": 53, "200 K": 39, "298 K": 16, "600 K": -90, "1000 K": -288}, "vibrational_entropy_J_per_K_mol_atoms": {"50 K": 3.7, "100 K": 9.1, "200 K": 18.4, "298 K": 25.8, "600 K": 41.1, "1000 K": 53.3}, "isochoric_heat_capacity_J_per_K_mol_atoms": {"50 K": 5.4, "100 K": 10.4, "200 K": 16.6, "298 K": 20.0, "600 K": 23.4, "1000 K": 24.4}, "isochoric_specific_heat_at_298_K_J_per_g_K": 0.342, "mean_on_site_force_constant_N_per_m": {"Sb": 292, "O": 195}, "rms_displacement_along_one_axis_at_298_K_Å": null, "rms_displacement_along_one_axis_at_0_K_Å": null, "rms_displacement_by_axis_at_298_K_Å": null}, "measured": ["The measured standard entropy is 24.6 J/(K·mol of atoms), at 298 K (assessed by Robie and Hemingway, U.S. Geological Survey Bulletin 2131, 1995).", "The measured highest Raman-active phonon that isn't an LO mode is 683 cm⁻¹, by Raman scattering (Sans et al., 2021).", "A measured entropy includes any share of the spins and of the conduction electrons, and what expansion adds, which a value at a fixed volume leaves out.", "A measured frequency includes anharmonicity, which a harmonic one leaves out, and a mode that the measurement doesn't see can lie higher.", "Measured: heat capacity 24.23 cal/(mol K) (orthorhombic, 298 K).", "Measured: heat capacity 202.77 J/(mol K) for Sb4O6, or 20.277 J/(K·mol of atoms) (valentinite).", "Measured: heat capacity 206 J/(mol K) for Sb4O6, or 20.6 J/(K·mol of atoms) (rhombic, 298.15 K).", "Measured: highest zone-centre phonon 683.3 cm⁻¹ (powder, Raman).", "Measured: standard entropy 246 J/(mol K) for Sb4O6 (orthorhombic, single crystal, 298 K).", "Measured: standard entropy 123 J/(mol K) (298.15 K, evaluated compilation)."], "ground_state": {"method": "r²SCAN", "program": "dft", "energy_above_hull_meV_per_atom": 0, "magnetic_order": "none"}, "notes_on_the_results": {"notes": ["The mode of 9 cm⁻¹ at Γ is within the calculation's noise of zero, and so might be imaginary.", "The optical frequencies at Γ are without the shift of the longitudinal modes, which takes none above the highest.", "The zone's boundary is listed only where a wave doubles the cell. The softest mode there has 91% of its kinetic energy on Sb.", "The spectrum has no gap wider than 6 cm⁻¹.", "A mode at Γ or on the zone's boundary is too soft, beside the calculation's noise, to be sure of its frequency or that it's real, so the displacements are unsettled and may be far off, and the sums at 50 to 200 K are less sure than the rest.", "The remaining notes are on the crystal's structure and ground state.", "The crystal's relaxation moved far from the starting structure."]}, "run_times": {"this_property": ["r²SCAN single point (20 atoms, 64 k-points): 26 s on 4 vCPUs (AMD EPYC).", "r²SCAN single point, 72 runs: from 10 s (20 atoms, 64 k-points) to 35 s (40 atoms, 32 k-points) on 16 vCPUs (AMD EPYC), summing to 29 min.", "r²SCAN single point, 32 runs (80 atoms, 16 k-points): 38 to 64 s each on 16 vCPUs, summing to 27 min.", "r²SCAN DFPT permittivity and Born charges with their ground state (20 atoms, 48 k-points, further k-points of its own for the field's response): 30 s on 16 vCPUs (AMD EPYC).", "phonopy, phonon spectrum and thermal properties from given force constants (20 atoms): 4 s on 4 vCPUs (AMD EPYC).", "phonopy, phonon density of states from given force constants (20 atoms): 2 s on 4 vCPUs (AMD EPYC).", "phonopy, phonon dispersion from given force constants (20 atoms): 2 s on 4 vCPUs (AMD EPYC).", "Together these used 15 vCPU-hours."]}}